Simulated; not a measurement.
{"series": "Knocking In off bare InP(110), from atom 48", "what_changes": "the kick's angle from the normal, at one azimuth", "about": "These values are gathered from the members' own records, and the series may have further members that aren't given here. A pair of members is compared in the methods that have both. The methods disagree on it if two put it in opposite orders, each by more than any stated margin, and it's otherwise too close to tell if one is within that margin. Signs are counted likewise. A percentage is null where the mean size is within the margin. Agreement between methods doesn't show that they're right.", "quantities": [{"quantity": "the least kick that takes it off, in eV", "methods_and_checks": ["Molecular dynamics in r²SCAN in VASP, on few k-points, with each threshold found to within 3%. Where surfaces are compared, each has one site, chosen for its few bonds to the host, and beside a foreign atom if any is. It needn't be the easiest site. A group's atoms all get the same velocity, and the threshold for a recoil of just one of them could be quite different. A sample was searched again in other functionals. Three thresholds in r²SCAN were checked against electron-beam damage. A threshold's largest part is the energy to free an atom, which was checked by 24 elements' cohesive energies, without zero-point or spin–orbit terms. In r²SCAN those are a mean of 0.36 eV (6%) off, and the differences between elements 0.51 eV (25%), of which 94% have the right sign. The three thresholds meet the marks that were set beforehand, and those differences miss theirs, of 20%. Neither check has a surface of this sort, so it's unchecked."], "members": [{"member": "0°", "r²SCAN": 6.61}, {"member": "25°", "r²SCAN": 6.6}, {"member": "50°", "note": "After a weaker kick it comes back while moving fast sideways, and might then bounce off. Its own record lists doubts.", "r²SCAN": 11.2}]}, {"quantity": "the frozen removal energy, in eV", "methods_and_checks": ["In VASP, on few k-points. The energy to take the kicked atoms far away with every atom frozen, theirs and the slab's, as single points on the r²SCAN structure. The slab and the free atoms are each neutral, and each the lowest that a few starting spins led to. The other methods start from r²SCAN's electronic states, and only rVV10 has long-range dispersion. Nothing relaxes, so it's more than a desorption energy. It can't be measured."], "members": [{"member": "0°", "r²SCAN": 5.93, "r²SCAN+rVV10": 6.17, "PBEsol": 6.35, "RPBE": 5.15, "HSE06": 5.95}, {"member": "25°", "r²SCAN": 5.93, "r²SCAN+rVV10": 6.17, "PBEsol": 6.35, "RPBE": 5.15, "HSE06": 5.95}, {"member": "50°", "note": "Its own record lists doubts.", "r²SCAN": 5.93, "r²SCAN+rVV10": 6.17, "PBEsol": 6.35, "RPBE": 5.15, "HSE06": 5.95}], "agreement": {"margin": 0.1, "all methods": {"on_each_member's_sign": {"agree": 3, "disagree": 0}, "on_each_pair's_order": {"agree": 0, "disagree": 0, "too_close_to_tell": 3}}, "r²SCAN+rVV10 against r²SCAN": {"on_each_member's_sign": {"agree": 3, "disagree": 0}, "on_each_pair's_order": {"agree": 0, "disagree": 0, "too_close_to_tell": 3}, "mean_difference": 0.24, "mean_absolute_difference_as_percent_of_the_mean_size": 4.0, "mean_absolute_difference_in_changes_between_members_as_percent_of_their_mean_size": null}, "PBEsol against r²SCAN": {"on_each_member's_sign": {"agree": 3, "disagree": 0}, "on_each_pair's_order": {"agree": 0, "disagree": 0, "too_close_to_tell": 3}, "mean_difference": 0.42, "mean_absolute_difference_as_percent_of_the_mean_size": 7.1, "mean_absolute_difference_in_changes_between_members_as_percent_of_their_mean_size": null}, "RPBE against r²SCAN": {"on_each_member's_sign": {"agree": 3, "disagree": 0}, "on_each_pair's_order": {"agree": 0, "disagree": 0, "too_close_to_tell": 3}, "mean_difference": -0.78, "mean_absolute_difference_as_percent_of_the_mean_size": 13.2, "mean_absolute_difference_in_changes_between_members_as_percent_of_their_mean_size": null}, "HSE06 against r²SCAN": {"on_each_member's_sign": {"agree": 3, "disagree": 0}, "on_each_pair's_order": {"agree": 0, "disagree": 0, "too_close_to_tell": 3}, "mean_difference": 0.02, "mean_absolute_difference_as_percent_of_the_mean_size": 0.3, "mean_absolute_difference_in_changes_between_members_as_percent_of_their_mean_size": null}}}]}